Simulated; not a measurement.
{"series": "The ions of WF3X, in the gas", "what_changes": "the ligand X", "about": "These values are gathered from the members' own records, and the series may have further members that aren't given here. A pair of members is compared in the methods that have both. The methods disagree on it if two put it in opposite orders, each by more than any stated margin, and it's otherwise too close to tell if one is within that margin. Signs are counted likewise. A percentage is null where the mean size is within the margin. Agreement between methods doesn't show that they're right.", "quantities": [{"quantity": "the vertical ionisation energy, in eV", "methods_and_checks": ["Single points in PySCF, in a triple-zeta basis with diffuse functions (quadruple zeta for CCSD(T)), on ωB97X-D3(BJ) structures, with a shared spin–orbit shift and, unless the value is vertical, zero-point energy. A member may never have been made. The check that follows covers only the members that are marked as within it. On 24 measured vertical ionisation energies of transition metals' compounds (d⁰ and d¹⁰ halides and oxides, metallocenes and two carbonyls), ωB97M-V is off by a mean of 0.22 eV (2.3%), which passes the limit of 5% that was set beforehand, as do its trends."], "members": [{"member": "WHF3 (X = H)", "ωB97M-V": 9.1, "PBE0-D3(BJ)": 9.08, "r²SCAN-D4": 8.89, "B2GP-PLYP-D3(BJ)": 9.0, "CCSD(T)": 9.04}, {"member": "WF4 (X = F)", "ωB97M-V": 10.1, "PBE0-D3(BJ)": 9.85, "r²SCAN-D4": 9.6, "B2GP-PLYP-D3(BJ)": 9.9, "CCSD(T)": 10.0}, {"member": "WF3Cl (X = Cl)", "note": "The triplet of WF3Cl lies too close to its singlet to be sure of its spin.", "ωB97M-V": 9.55, "PBE0-D3(BJ)": 9.29, "r²SCAN-D4": 9.1, "B2GP-PLYP-D3(BJ)": 9.33, "CCSD(T)": 9.44}, {"member": "WF3(NH2) (X = NH2, amido)", "note": "In the reference determinant of B2GP-PLYP-D3(BJ), WF3(NH2)⁺ at the neutral's structure is a mixture of spins (⟨S²⟩ is 1.02, against 0.75 for a pure doublet), which makes B2GP-PLYP-D3(BJ) less sure.", "ωB97M-V": 9.11, "PBE0-D3(BJ)": 8.84, "r²SCAN-D4": 8.63, "B2GP-PLYP-D3(BJ)": 9.12, "CCSD(T)": 8.98}, {"member": "WF3(OH) (X = OH, hydroxo)", "ωB97M-V": 9.25, "PBE0-D3(BJ)": 9.01, "r²SCAN-D4": 8.78, "B2GP-PLYP-D3(BJ)": 9.06, "CCSD(T)": 9.16}], "agreement": {"margin": 0.05, "all methods": {"on_each_member's_sign": {"agree": 5, "disagree": 0}, "on_each_pair's_order": {"agree": 7, "disagree": 3}}, "PBE0-D3(BJ) against ωB97M-V": {"on_each_member's_sign": {"agree": 5, "disagree": 0}, "on_each_pair's_order": {"agree": 8, "disagree": 1, "too_close_to_tell": 1}, "mean_difference": -0.208, "mean_absolute_difference_as_percent_of_the_mean_size": 2.2, "mean_absolute_difference_in_changes_between_members_as_percent_of_their_mean_size": 21.3}, "r²SCAN-D4 against ωB97M-V": {"on_each_member's_sign": {"agree": 5, "disagree": 0}, "on_each_pair's_order": {"agree": 8, "disagree": 1, "too_close_to_tell": 1}, "mean_difference": -0.422, "mean_absolute_difference_as_percent_of_the_mean_size": 4.5, "mean_absolute_difference_in_changes_between_members_as_percent_of_their_mean_size": 25.0}, "B2GP-PLYP-D3(BJ) against ωB97M-V": {"on_each_member's_sign": {"agree": 5, "disagree": 0}, "on_each_pair's_order": {"agree": 8, "disagree": 1, "too_close_to_tell": 1}, "mean_difference": -0.14, "mean_absolute_difference_as_percent_of_the_mean_size": 1.5, "mean_absolute_difference_in_changes_between_members_as_percent_of_their_mean_size": 23.0}, "CCSD(T) against ωB97M-V": {"on_each_member's_sign": {"agree": 5, "disagree": 0}, "on_each_pair's_order": {"agree": 9, "disagree": 0, "too_close_to_tell": 1}, "mean_difference": -0.098, "mean_absolute_difference_as_percent_of_the_mean_size": 1.0, "mean_absolute_difference_in_changes_between_members_as_percent_of_their_mean_size": 6.6}}}, {"quantity": "the adiabatic ionisation energy, in eV", "methods_and_checks": ["Single points in PySCF, in a triple-zeta basis with diffuse functions (quadruple zeta for CCSD(T)), on ωB97X-D3(BJ) structures, with a shared spin–orbit shift and, unless the value is vertical, zero-point energy. A member may never have been made. Each ion has the lowest form that any start reached. Other isomers weren't searched for, and may lie lower. The check that follows covers only the members that are marked as within it. On 23 measured adiabatic ionisation energies of transition metals' compounds (small oxides, carbonyls, Cp compounds and three monofluorides), ωB97M-V is off by a mean of 0.22 eV (2.9%), which passes the limit of 5% that was set beforehand, as do its trends."], "members": [{"member": "WHF3 (X = H)", "ωB97M-V": 8.66, "PBE0-D3(BJ)": 8.61, "r²SCAN-D4": 8.45, "B2GP-PLYP-D3(BJ)": 8.59, "CCSD(T)": 8.66}, {"member": "WF4 (X = F)", "ωB97M-V": 9.06, "PBE0-D3(BJ)": 8.81, "r²SCAN-D4": 8.69, "B2GP-PLYP-D3(BJ)": 8.96, "CCSD(T)": 9.1}, {"member": "WF3Cl (X = Cl)", "note": "The triplet of WF3Cl lies too close to its singlet to be sure of its spin.", "ωB97M-V": 8.63, "PBE0-D3(BJ)": 8.37, "r²SCAN-D4": 8.32, "B2GP-PLYP-D3(BJ)": 8.49, "CCSD(T)": 8.64}, {"member": "WF3(NH2) (X = NH2, amido)", "ωB97M-V": 7.82, "PBE0-D3(BJ)": 7.55, "r²SCAN-D4": 7.54, "B2GP-PLYP-D3(BJ)": 7.73, "CCSD(T)": 7.9}, {"member": "WF3(OH) (X = OH, hydroxo)", "ωB97M-V": 8.36, "PBE0-D3(BJ)": 8.11, "r²SCAN-D4": 8.01, "B2GP-PLYP-D3(BJ)": 8.26, "CCSD(T)": 8.4}], "agreement": {"margin": 0.05, "all methods": {"on_each_member's_sign": {"agree": 5, "disagree": 0}, "on_each_pair's_order": {"agree": 9, "disagree": 0, "too_close_to_tell": 1}}, "PBE0-D3(BJ) against ωB97M-V": {"on_each_member's_sign": {"agree": 5, "disagree": 0}, "on_each_pair's_order": {"agree": 9, "disagree": 0, "too_close_to_tell": 1}, "mean_difference": -0.216, "mean_absolute_difference_as_percent_of_the_mean_size": 2.5, "mean_absolute_difference_in_changes_between_members_as_percent_of_their_mean_size": 16.2}, "r²SCAN-D4 against ωB97M-V": {"on_each_member's_sign": {"agree": 5, "disagree": 0}, "on_each_pair's_order": {"agree": 9, "disagree": 0, "too_close_to_tell": 1}, "mean_difference": -0.304, "mean_absolute_difference_as_percent_of_the_mean_size": 3.6, "mean_absolute_difference_in_changes_between_members_as_percent_of_their_mean_size": 14.0}, "B2GP-PLYP-D3(BJ) against ωB97M-V": {"on_each_member's_sign": {"agree": 5, "disagree": 0}, "on_each_pair's_order": {"agree": 9, "disagree": 0, "too_close_to_tell": 1}, "mean_difference": -0.1, "mean_absolute_difference_as_percent_of_the_mean_size": 1.2, "mean_absolute_difference_in_changes_between_members_as_percent_of_their_mean_size": 5.4}, "CCSD(T) against ωB97M-V": {"on_each_member's_sign": {"agree": 5, "disagree": 0}, "on_each_pair's_order": {"agree": 9, "disagree": 0, "too_close_to_tell": 1}, "mean_difference": 0.034, "mean_absolute_difference_as_percent_of_the_mean_size": 0.4, "mean_absolute_difference_in_changes_between_members_as_percent_of_their_mean_size": 6.8}}}, {"quantity": "the adiabatic electron affinity, in eV", "methods_and_checks": ["Single points in PySCF, in a triple-zeta basis with diffuse functions (quadruple zeta for CCSD(T)), on ωB97X-D3(BJ) structures, with a shared spin–orbit shift and, unless the value is vertical, zero-point energy. A member may never have been made. Each ion has the lowest form that any start reached. Other isomers weren't searched for, and may lie lower. The check that follows covers only the members that are marked as within it. On 36 measured adiabatic electron affinities of transition metals' compounds (mostly oxides and carbonyls, with only two halides), ωB97M-V is off by a mean of 0.20 eV (9.8%), which passes the limit of 12% that was set beforehand, as do its trends."], "members": [{"member": "WHF3 (X = H)", "note": "The methods disagree on the spin of WHF3⁻: the quartet is lower in PBE0-D3(BJ), by up to 0.02 eV. The relaxed WHF3⁻ is taken as the doublet in every method.", "ωB97M-V": 1.48, "PBE0-D3(BJ)": 1.27, "r²SCAN-D4": 1.29, "B2GP-PLYP-D3(BJ)": 1.44, "CCSD(T)": 1.55}, {"member": "WF4 (X = F)", "ωB97M-V": 2.03, "PBE0-D3(BJ)": 1.99, "r²SCAN-D4": 1.92, "B2GP-PLYP-D3(BJ)": 1.99, "CCSD(T)": 2.05}, {"member": "WF3Cl (X = Cl)", "note": "The triplet of WF3Cl lies too close to its singlet to be sure of its spin.", "ωB97M-V": 2.38, "PBE0-D3(BJ)": 2.28, "r²SCAN-D4": 2.12, "B2GP-PLYP-D3(BJ)": 2.32, "CCSD(T)": 2.4}, {"member": "WF3(NH2) (X = NH2, amido)", "ωB97M-V": 1.44, "PBE0-D3(BJ)": 1.37, "r²SCAN-D4": 1.24, "B2GP-PLYP-D3(BJ)": 1.35, "CCSD(T)": 1.41}, {"member": "WF3(OH) (X = OH, hydroxo)", "ωB97M-V": 1.55, "PBE0-D3(BJ)": 1.47, "r²SCAN-D4": 1.38, "B2GP-PLYP-D3(BJ)": 1.5, "CCSD(T)": 1.59}], "agreement": {"margin": 0.05, "all methods": {"on_each_member's_sign": {"agree": 5, "disagree": 0}, "on_each_pair's_order": {"agree": 8, "disagree": 1, "too_close_to_tell": 1}}, "PBE0-D3(BJ) against ωB97M-V": {"on_each_member's_sign": {"agree": 5, "disagree": 0}, "on_each_pair's_order": {"agree": 9, "disagree": 0, "too_close_to_tell": 1}, "mean_difference": -0.1, "mean_absolute_difference_as_percent_of_the_mean_size": 5.6, "mean_absolute_difference_in_changes_between_members_as_percent_of_their_mean_size": 15.2}, "r²SCAN-D4 against ωB97M-V": {"on_each_member's_sign": {"agree": 5, "disagree": 0}, "on_each_pair's_order": {"agree": 9, "disagree": 0, "too_close_to_tell": 1}, "mean_difference": -0.186, "mean_absolute_difference_as_percent_of_the_mean_size": 10.5, "mean_absolute_difference_in_changes_between_members_as_percent_of_their_mean_size": 13.6}, "B2GP-PLYP-D3(BJ) against ωB97M-V": {"on_each_member's_sign": {"agree": 5, "disagree": 0}, "on_each_pair's_order": {"agree": 9, "disagree": 0, "too_close_to_tell": 1}, "mean_difference": -0.056, "mean_absolute_difference_as_percent_of_the_mean_size": 3.2, "mean_absolute_difference_in_changes_between_members_as_percent_of_their_mean_size": 4.9}, "CCSD(T) against ωB97M-V": {"on_each_member's_sign": {"agree": 5, "disagree": 0}, "on_each_pair's_order": {"agree": 8, "disagree": 0, "too_close_to_tell": 2}, "mean_difference": 0.024, "mean_absolute_difference_as_percent_of_the_mean_size": 2.0, "mean_absolute_difference_in_changes_between_members_as_percent_of_their_mean_size": 9.1}}}, {"quantity": "the peak of the total cross section for ionisation by electrons, in Å²", "methods_and_checks": ["The binary-encounter-Bethe (BEB) model, on PySCF's Hartree–Fock orbitals with its threshold moved to DFT's ionisation energy, or on G₀W₀'s levels from ωB97X-D3(BJ). Both have core potentials beyond Ne. On 1 measured peak cross section of a transition metal's compound, BEB on Hartree–Fock's levels is off by 0.30 Å² (2.0%), but that is too few to judge."], "members": [{"member": "WHF3 (X = H)", "BEB on Hartree–Fock's levels": 7.49, "BEB on G₀W₀'s levels": 8.83}, {"member": "WF4 (X = F)", "BEB on Hartree–Fock's levels": 7.43, "BEB on G₀W₀'s levels": 9.02}, {"member": "WF3Cl (X = Cl)", "note": "The triplet of WF3Cl lies too close to its singlet to be sure of its spin.", "BEB on Hartree–Fock's levels": 9.38, "BEB on G₀W₀'s levels": 11.1}, {"member": "WF3(NH2) (X = NH2, amido)", "BEB on Hartree–Fock's levels": 9.17, "BEB on G₀W₀'s levels": 10.9}, {"member": "WF3(OH) (X = OH, hydroxo)", "BEB on Hartree–Fock's levels": 8.45, "BEB on G₀W₀'s levels": 10.2}], "agreement": {"BEB on G₀W₀'s levels against BEB on Hartree–Fock's levels": {"on_each_member's_sign": {"agree": 5, "disagree": 0}, "on_each_pair's_order": {"agree": 9, "disagree": 1}, "mean_difference": 1.63, "mean_absolute_difference_as_percent_of_the_mean_size": 19.4, "mean_absolute_difference_in_changes_between_members_as_percent_of_their_mean_size": 17.2}}}, {"quantity": "the mean static electronic polarisability, in Å³", "methods_and_checks": ["ωB97M-V without its VV10 term, in PySCF, with all electrons in x2c-TZVPPall and diffuse functions. The polarisability is the electronic part alone, from the dipole in small static fields. The check that follows covers only the members that are marked as within it. On 16 measured polarisabilities (of hydrides, halides, three metallocenes and OsO4), ωB97M-V is off by a mean of 0.31 Å³ (3.6%), which passes the limit of 6% that was set beforehand, as do its trends."], "members": [{"member": "WHF3 (X = H)", "ωB97M-V": 5.91}, {"member": "WF4 (X = F)", "ωB97M-V": 6.34}, {"member": "WF3Cl (X = Cl)", "note": "The triplet of WF3Cl lies too close to its singlet to be sure of its spin.", "ωB97M-V": 8.41}, {"member": "WF3(NH2) (X = NH2, amido)", "ωB97M-V": 8.08}, {"member": "WF3(OH) (X = OH, hydroxo)", "ωB97M-V": 7.14}]}]}